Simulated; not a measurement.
{"formula": "ZrPt6Cu5", "space_group": "Cmmm", "property": "Bader charges", "method": {"name": "r²SCAN, with Bader's analysis of the density", "program": "our DFT code", "known_error": "In our tests on over 100 crystals, our DFT code's and VASP's mean charges of an element differed by 0.01 e in the median, and by about 0.3 e at most, in perchlorates, where our DFT code's match a calculation with all the electrons."}, "notes": ["Sites are numbered by element in the order of the structure's list, and are given only where an element's atoms differ by 0.05 e or more.", "A Bader charge is not an oxidation state: in a salt it's usually smaller, and in an alloy it also counts how the atoms share the space.", "Our own script averages the atoms' charges, and gives any maximum of the density on a bond between two like atoms of a non-metal or metalloid to those atoms.", "Electrons between the atoms, as in an electride, count as an atom's unless the density has a maximum there.", "The values leave out spin–orbit coupling."], "structure": {"cell": {"a": 3.939, "b": 11.786, "c": 7.348}, "sites": [["Zr", "2a", 0, 0, 0], ["Pt", "4l", 0, 0.5, 0.255], ["Pt", "8n", 0, 0.1689, 0.2583], ["Cu", "2d", 0, 0, 0.5], ["Cu", "4i", 0, 0.325, 0], ["Cu", "4j", 0, 0.3378, 0.5]], "relaxed_in": "r²SCAN", "starting_structure": "a calculated one from the Alexandria database"}, "values": {"mean_charges_e": {"Zr": 1.91, "Pt": -0.59, "Cu": 0.33}, "charges_of_unlike_sites_e": {"Pt1": -0.68, "Pt2": -0.55, "Cu1": 0.38, "Cu2": 0.26, "Cu3": 0.37}, "mean_basin_volumes_Å3": {"Zr": 11.3, "Pt": 17.7, "Cu": 10.6}}, "ground_state": {"method": "r²SCAN", "program": "our DFT code", "energy_above_hull_meV_per_atom": 37, "magnetic_order": "none"}, "run_times": {"this_property": ["Our DFT code, r²SCAN single point with Bader charges (12 atoms, 540 k-points): 17 s on 16 vCPUs (AMD EPYC)."]}}